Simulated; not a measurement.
{"formula": "C12H10Eu2O16", "space_group": "P-1", "property": "magnetic ground state among collinear orders", "method": {"name": "r²SCAN+rVV10", "program": "dft", "known_error": "On compounds whose moments are Eu's in our tests, it told rightly whether a magnet has a net moment or is an antiferromagnet in 40 of 65, gave a net moment to 25 of the 51 antiferromagnets, and gave moments to all 6 that have no magnetic order. Its competing phases and elements may have used one too. Put on one zero, their energies agreed within 0.13 meV per atom in nine of ten, but about one magnetic run in fifty ended in another state."}, "notes": ["The formula unit of a net moment is EuH₅C₆O₈.", "The moments are spins alone, and a site's is that within a sphere whose radius is about 0.4 of its atom's shortest bond.", "r²SCAN puts Eu's filled 4f levels too high, which narrows the gap of a compound of divalent Eu or closes it, and its volume can be 5% too small. It also binds trivalent Eu too weakly, by about 0.6 eV for each Eu atom beyond its usual error, in our test against measurement.", "Beside the open 4f shell of trivalent Ce, Eu or Yb, the gap in r²SCAN+rVV10 usually opens at the 4f levels, and was 4 to 8 times too narrow in our tests on five oxides."], "caution": "Some of these results are doubtful; see the notes after them.", "values": {"magnetic_order": "ferromagnetic", "kind_of_order_is_decided_in_this_method": false, "net_moment_μB_per_formula_unit": 6.0, "magnetisation_T": 0.35, "site_moments_μB": {"Eu": 5.97}, "list_of_orders": [{"order": "spins opposed in none of the Eu–Eu pairs at 4.87 Å, none at 5.23 Å, none at 5.93 Å and all at 6.21 Å", "energy_meV_per_magnetic_atom": 0.0}, {"order": "parallel spins", "energy_meV_per_magnetic_atom": 0}, {"order": "spins opposed in none of the Eu–Eu pairs at 4.87 Å, all at 5.23 Å, all at 5.93 Å and all at 6.21 Å", "energy_meV_per_magnetic_atom": 0.0}, {"order": "spins opposed in none of the Eu–Eu pairs at 4.87 Å, none at 5.23 Å, all at 5.93 Å and all at 6.21 Å", "energy_meV_per_magnetic_atom": 0.1}, {"order": "spins opposed in all of the Eu–Eu pairs at 4.87 Å, none at 5.23 Å, none at 5.93 Å and all at 6.21 Å", "energy_meV_per_magnetic_atom": 0.3}]}, "structure": {"cell": {"a": 5.974, "b": 8.687, "c": 8.996, "alpha": 110.21, "beta": 111.67, "gamma": 90.86}, "sites": [["Eu", "2i", 0.2034, 0.1428, 0.3124], ["H", "2i", 0.0185, 0.163, 0.6027], ["H", "2i", 0.1602, 0.7692, 0.5316], ["H", "2i", 0.2936, 0.8627, 0.9712], ["H", "2i", 0.2504, 0.5075, 0.1679], ["H", "2i", 0.3084, 0.7673, 0.7895], ["C", "2i", 0.1897, 0.2041, 0.9337], ["C", "2i", 0.3572, 0.3547, 0.9693], ["C", "2i", 0.363, 0.5045, 0.0962], ["C", "2i", 0.3838, 0.5324, 0.5081], ["C", "2i", 0.4965, 0.3495, 0.8724], ["C", "2i", 0.4817, 0.8105, 0.2545], ["O", "2i", 0.0158, 0.8229, 0.5069], ["O", "2i", 0.0494, 0.1223, 0.778], ["O", "2i", 0.1903, 0.1675, 0.0566], ["O", "2i", 0.2029, 0.819, 0.8456], ["O", "2i", 0.187, 0.4362, 0.4211], ["O", "2i", 0.4199, 0.9261, 0.1995], ["O", "2i", 0.417, 0.6822, 0.6099], ["O", "2i", 0.4883, 0.1826, 0.5981]], "relaxed_in": "r²SCAN+rVV10", "starting_structure": "a measured one from the Crystallography Open Database"}, "ground_state": {"method": "r²SCAN+rVV10", "program": "dft", "energy_above_hull_meV_per_atom": 90}, "notes_on_the_results": {"notes": ["By their coarse meshes of k-points, the list's energies can be several meV off.", "The lowest orders that were compared lie within 1 meV per magnetic atom of each other, so in this method the crystal would order only below about 10 K, if at all, unless other pairs of spins couple more strongly.", "Its Eu has a moment of about 6 μB, which marks it as trivalent, or nearly so. The real trivalent ion has no moment in its ground state, since its orbital moment, which is left out here, cancels its spin. r²SCAN+rVV10 also puts its one empty majority-spin 4f level at or just above the Fermi level, which closes any real gap or makes it far too narrow.", "The magnetic order is undecided, since the lowest states are too close to rank with confidence. One of them has opposed spins and no net moment, and the values are for another.", "This is the lowest state found from 16 collinear starts. The list's distances and energies, per Eu, are from rougher runs with fewer k-points, on the structure relaxed from parallel spins. With the full k-points, and relaxed only where that promised a gain, the best other state lies within 0.1 meV per Eu of it. The gap depends on the order: in r²SCAN+rVV10 and on the same k-points, another state, with opposed spins and no net moment, has a gap that is 0.06 eV wider. The list leaves out further states, from +0.1 up."]}}